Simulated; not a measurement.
{"material": "Hf0.5Zr0.5O2, as a (101) film at -3% biaxial strain", "wanted": "its permittivity, stiffness and piezoelectric constants", "series": ["Hf0.5Zr0.5O2, in a cell of 32 formula units, as a film at -3% strain: the film's plane changes", "Hf0.5Zr0.5O2, in a cell of 32 formula units, as a (101) film: the strain changes", "Fluorite oxides, in a cell of 32 formula units, as a (101) film at -3% strain: the host changes"], "method": "Plane-wave PAW DFT in our DFT code, at 0 K, in a neutral periodic cell of 32 formula units, Hf16Zr16O64, with a smooth cutoff centred at 570 eV (510 in HSE06). Structures were searched with the learned potential PET-MAD, and relaxed on the forces of r²SCAN+rVV10. The cations are in one fixed quasi-random arrangement. The film is a bulk cell with no surfaces, whose plane is held at this strain from the same composition's stress-free polar phase (positive is tensile). It can stretch and shear out of that plane. The other phases are clamped to that plane, each in the lowest of the orientations that fit it best. One that wasn't found may last in an orientation that fits less well. Values in r²SCAN, PBEsol and LDA are each relaxed again in that functional, on its own lattice. Gaps are between the last filled and the first empty level on four k-points that include Γ, after a search for lower electronic states, and HSE06's are on the r²SCAN+rVV10 structures. Optical permittivities and Born charges are by perturbation theory, on k-points that our DFT code refines. The ions' harmonic response, the stiffness and the Berry phases are by finite differences on the k-point (¼, ¼, ¼).", "definitions": "Permittivities are relative and at fixed strain, stiffnesses are at fixed field, and piezoelectric constants are the proper ones. All are those of one domain, with no part from moving walls, hopping defects or a change of phase. Axes 1, 2 and 3 are x, y and z, which lie along or near each cell's a, b and c. In the polar phase a is the long axis, and c points along the polarisation as counted from the fluorite structure. The tetragonal phase has a cell like the fluorite's, and its fourfold axis is that of its largest shift, which is usually a. d33f is along the normal of the film, with the plane across it clamped. A mean is a third of the trace. Stiffnesses are the slopes of the stress in the strained state, and C13 is that of σ3. The effective polar frequency is that at which one vibration with all the Born charges' strength would give the ions' part of the permittivity. The shifts are means along axis 3, for a field or a strain along it, and linearity is tested only there. Coordinations are Hoppe's effective ones.", "known_errors": ["Mean errors of r²SCAN+rVV10 against measurements at room temperature, with marks that were set beforehand: monoclinic and polar fluorites' static permittivity, 17% on 4 values (mark 25%); bulk yttria-stabilised zirconia's static permittivity, 21% on 4 values (mark 20%) and 44% on 1 change with doping, which misses; doped tetragonal and cubic films' static permittivity, 41% on 6 values (mark 25%), which misses; yttria-stabilised zirconia's optical permittivity, 9% on 1 value (mark 10%).", "For HfO2 and its alloys alone, the sizes were off by these amounts: static permittivity −31 to +145% (8 values).", "For ZrO2 and its alloys alone, the sizes were off by these amounts: static permittivity −11 to +27% (6 values); optical permittivity +9% (1 value).", "Laboratories differ by up to about half on these permittivities. Stiffnesses, piezoelectric constants, strained films and uncompensated vacancies weren't checked against measurements.", "Against denser k-meshes, in one or two doped cells, the semilocal permittivities, stiffnesses and e33 moved by 0.2% at most, and the shears' e by under 2%, but the one k-point splits tetragonal HfO2's two equal principal values by up to 6%.", "In 16 polar cells VASP, along our DFT code's patterns of shifts, differed on average by 2.9% in the ions' part of ε33, 3.7% in e33 and 0.6% in C33.", "In 3 doped hafnias, the standard deviation between two or three quasi-random arrangements was 0 to 2% in the monoclinic phase's mean static permittivity, 1 to 5% in the polar one's, 18 to 39% in the tetragonal one's and 7 to 43% in e33.", "In 5 doped zirconias, the standard deviation between two or three quasi-random arrangements was 0 to 1% in the monoclinic phase's mean static permittivity, 1 to 10% in the polar one's, 2 to 7% in the tetragonal one's and 3 to 32% in e33."], "doubts": ["Some of these results are doubtful; see the notes after them."], "phases": {"polar orthorhombic (Pca2₁)": {"mean_static_permittivity": {"r²SCAN+rVV10": 21.7, "r²SCAN": 22.3, "PBEsol": 22.9, "LDA": 21.5}, "static_permittivity_normal_to_the_film": {"r²SCAN+rVV10": 23.5, "r²SCAN": 24.3, "PBEsol": 24.5, "LDA": 22.8}, "static_permittivity_11_22_33": {"r²SCAN+rVV10": [19.4, 21.4, 24.1], "r²SCAN": [19.9, 22.1, 25.0], "PBEsol": [20.6, 23.1, 24.9], "LDA": [19.5, 21.9, 23.2]}, "mean_optical_permittivity": {"r²SCAN+rVV10": 4.92, "r²SCAN": 4.89, "PBEsol": 5.35, "LDA": 5.36}, "e33_C_per_m2": {"r²SCAN+rVV10": -2.06, "r²SCAN": -1.9, "PBEsol": -1.97, "LDA": -2.19}, "e31_C_per_m2": {"r²SCAN+rVV10": -1.49, "r²SCAN": -1.8, "PBEsol": -1.47, "LDA": -1.17}, "e32_C_per_m2": {"r²SCAN+rVV10": -2.31, "r²SCAN": -2.32, "PBEsol": -2.23, "LDA": -2.17}, "e15_C_per_m2": {"r²SCAN+rVV10": -0.25, "r²SCAN": -0.33, "PBEsol": -0.25, "LDA": -0.18}, "e24_C_per_m2": {"r²SCAN+rVV10": 0.66, "r²SCAN": 0.66, "PBEsol": 0.7, "LDA": 0.7}, "d33f_pm_per_V": {"r²SCAN+rVV10": -6.91, "r²SCAN": -8.29, "PBEsol": -7.07, "LDA": -5.88}, "C11_C22_C33_GPa": {"r²SCAN+rVV10": [449, 384, 389], "r²SCAN": [425, 387, 397], "PBEsol": [430, 369, 376], "LDA": [469, 385, 382]}, "C23_C13_C12_GPa": {"r²SCAN+rVV10": [138, 139, 200], "r²SCAN": [138, 129, 187], "PBEsol": [136, 138, 194], "LDA": [142, 157, 217]}, "C44_C55_C66_GPa": {"r²SCAN+rVV10": [101, 105, 152], "r²SCAN": [100, 97, 146], "PBEsol": [94, 98, 143], "LDA": [99, 109, 154]}, "gap_eV": {"r²SCAN+rVV10": 4.64, "r²SCAN": 4.62, "PBEsol": 4.06, "LDA": 4.07, "HSE06": 5.77}, "lattice_constants_A": {"r²SCAN+rVV10": [5.251, 4.889, 5.054], "r²SCAN": [5.266, 4.899, 5.073], "PBEsol": [5.244, 4.883, 5.048], "LDA": [5.201, 4.847, 5.002]}, "what_explains_them_in_r²SCAN+rVV10": {"angles_deg": [90.0, 86.7, 90.0], "volume_per_cation_site_A3": 32.38, "density_g_per_cm3": 8.558, "by_element": {"Hf": {"coordination": 6.7, "bond_A": 2.11, "bader_charge_e": 2.72, "mean_born_charge_e": 5.25, "shift_against_O_pm_per_MV_per_cm": 0.75, "shift_against_O_pm_per_percent_of_strain": -1.33}, "Zr": {"coordination": 6.8, "bond_A": 2.123, "bader_charge_e": 2.68, "mean_born_charge_e": 5.33, "shift_against_O_pm_per_MV_per_cm": 0.78, "shift_against_O_pm_per_percent_of_strain": -1.36}, "O": {"coordination": 3.4, "bond_A": 2.116, "bader_charge_e": -1.35, "mean_born_charge_e": -2.64}}, "mean_stress_in_the_plane_GPa": -13.2, "anions'_mean_polar_shift_A": 0.309, "effective_polar_frequency_per_cm": 327, "ions'_part_of_the_permittivity_33": {"linear": 19.3, "between fields of ±1 MV/cm": 19.3}, "with_the_ions_clamped": {"e33_C_per_m2": 0.65, "C33_GPa": 458}, "ions'_part_of_e33_C_per_m2": {"linear": -2.71, "between strains of ±0.5%": -2.71}}}, "tetragonal (P4₂/nmc)": {"orientation": "It has its fourfold axis at about 45° to the film's normal.", "mean_static_permittivity": {"r²SCAN+rVV10": 37.1, "PBEsol": 39.6, "LDA": 34.1}, "static_permittivity_normal_to_the_film": {"r²SCAN+rVV10": 42.1, "r²SCAN": 100.3, "PBEsol": 45.1, "LDA": 37.9}, "static_permittivity's_principal_values": {"r²SCAN+rVV10": [16.7, 37.7, 56.9], "r²SCAN": [16.9, 37.1, 143.6], "PBEsol": [17.9, 40.0, 60.9], "LDA": [18.3, 35.5, 48.6]}, "mean_optical_permittivity": {"r²SCAN+rVV10": 4.92, "r²SCAN": 4.85, "PBEsol": 5.36, "LDA": 5.41}, "gap_eV": {"r²SCAN+rVV10": 4.82, "r²SCAN": 4.85, "PBEsol": 4.21, "LDA": 4.13, "HSE06": 5.95}, "lattice_constants_A": {"r²SCAN+rVV10": [5.221, 4.889, 5.104], "r²SCAN": [5.257, 4.899, 5.122], "PBEsol": [5.208, 4.883, 5.098], "LDA": [5.13, 4.847, 5.05]}, "share_of_Hf_and_Zr_with_eight_bonds_of_those_that_vacancies_allow": {"r²SCAN+rVV10": 1.0, "r²SCAN": 0.88, "PBEsol": 1.0, "LDA": 1.0}, "what_explains_them_in_r²SCAN+rVV10": {"angles_deg": [90.1, 86.5, 90.1], "volume_per_cation_site_A3": 32.51, "density_g_per_cm3": 8.523, "by_element": {"Hf": {"coordination": 6.5, "bond_A": 2.115, "bader_charge_e": 2.73, "mean_born_charge_e": 5.3, "shift_against_O_pm_per_MV_per_cm": 2.07}, "Zr": {"coordination": 6.5, "bond_A": 2.13, "bader_charge_e": 2.69, "mean_born_charge_e": 5.39, "shift_against_O_pm_per_MV_per_cm": 1.84}, "O": {"coordination": 3.3, "bond_A": 2.123, "bader_charge_e": -1.36, "mean_born_charge_e": -2.67}}, "mean_stress_in_the_plane_GPa": -11.0, "anions'_mean_tetragonal_shift_along_a_b_c_A": [0.27, 0.0, 0.0], "effective_polar_frequency_per_cm": 235, "ions'_part_of_the_permittivity_33": {"linear": 51.2, "between fields of ±1 MV/cm": 51.3}}}, "monoclinic (P2₁/c)": {"orientation": "It has its long axis (when stress-free) at about 45° to the film's normal, its twofold axis in the film's plane and the normal within its acute angle.", "mean_static_permittivity": {"r²SCAN+rVV10": 24.1, "r²SCAN": 25.5, "PBEsol": 24.6, "LDA": 22.4}, "static_permittivity_normal_to_the_film": {"r²SCAN+rVV10": 20.6, "r²SCAN": 20.9, "PBEsol": 21.4, "LDA": 20.4}, "static_permittivity's_principal_values": {"r²SCAN+rVV10": [16.5, 21.2, 34.7], "r²SCAN": [16.7, 22.1, 37.6], "PBEsol": [17.4, 21.8, 34.6], "LDA": [16.8, 20.2, 30.3]}, "mean_optical_permittivity": {"r²SCAN+rVV10": 4.72, "r²SCAN": 4.7, "PBEsol": 5.13, "LDA": 5.14}, "gap_eV": {"r²SCAN+rVV10": 4.74, "r²SCAN": 4.77, "PBEsol": 4.18, "LDA": 4.16, "HSE06": 5.9}, "lattice_constants_A": {"r²SCAN+rVV10": [5.471, 4.889, 5.212], "r²SCAN": [5.492, 4.899, 5.224], "PBEsol": [5.466, 4.883, 5.21], "LDA": [5.413, 4.847, 5.173]}, "what_explains_them_in_r²SCAN+rVV10": {"angles_deg": [90.1, 82.9, 90.1], "volume_per_cation_site_A3": 34.58, "density_g_per_cm3": 8.011, "by_element": {"Hf": {"coordination": 6.3, "bond_A": 2.106, "bader_charge_e": 2.73, "mean_born_charge_e": 5.26, "shift_against_O_pm_per_MV_per_cm": 1.15}, "Zr": {"coordination": 6.3, "bond_A": 2.12, "bader_charge_e": 2.69, "mean_born_charge_e": 5.33, "shift_against_O_pm_per_MV_per_cm": 1.16}, "O": {"coordination": 3.2, "bond_A": 2.117, "bader_charge_e": -1.35, "mean_born_charge_e": -2.65}}, "mean_stress_in_the_plane_GPa": -3.7, "effective_polar_frequency_per_cm": 297, "ions'_part_of_the_permittivity_33": {"linear": 28.0, "between fields of ±1 MV/cm": 28.1}}}}, "changes": {"from": "Hf0.5Zr0.5O2, as a (101) film at 0% biaxial strain", "the polar phase's static permittivity normal to the film": {"r²SCAN+rVV10": 1.5, "r²SCAN": 1.7, "PBEsol": 1.5, "LDA": 1.1, "methods_agree_on_the_sign": "yes"}, "the polar phase's e33, in C/m²": {"r²SCAN+rVV10": -0.54, "r²SCAN": -0.52, "PBEsol": -0.53, "LDA": -0.57, "methods_agree_on_the_sign": "yes"}, "the polar phase's d33 with its plane clamped, in pm/V": {"r²SCAN+rVV10": -3.2, "r²SCAN": -4.18, "PBEsol": -3.35, "LDA": -2.7, "methods_agree_on_the_sign": "yes"}, "the tetragonal phase's static permittivity normal to the film, with its fourfold axis at about 45° to the film's normal": {"r²SCAN+rVV10": -6.3, "PBEsol": -5.9, "LDA": -0.8, "methods_agree_on_the_sign": "no"}}, "r²SCAN+rVV10_structure_of_the_polar_phase": {"cell_A": [[10.498, 0.002, 0.281], [0.0, 9.777, 0.0], [0.312, 0.002, 10.103]], "fractional_positions": {"Hf": "0.9830 0.9909 0.9996; 0.9829 0.9904 0.4995; 0.0177 0.7616 0.2509; 0.9828 0.4910 0.4991; 0.0168 0.2612 0.7499; 0.7325 0.7584 0.4995; 0.7328 0.2591 0.5000; 0.5171 0.7608 0.7499; 0.5167 0.7609 0.2502; 0.4825 0.4910 0.9992; 0.4827 0.4914 0.4994; 0.5171 0.2617 0.7502; 0.2671 0.9884 0.2502; 0.2331 0.7595 0.0000; 0.2329 0.7590 0.4991; 0.2328 0.2583 0.9988", "Zr": "0.0168 0.7609 0.7503; 0.9844 0.4914 0.0002; 0.0174 0.2600 0.2507; 0.7670 0.9897 0.7504; 0.7673 0.9886 0.2515; 0.7329 0.7584 0.9999; 0.7666 0.4891 0.7503; 0.7670 0.4894 0.2514; 0.7338 0.2592 0.9998; 0.4830 0.9912 0.9998; 0.4836 0.9908 0.5001; 0.5165 0.2610 0.2507; 0.2669 0.9891 0.7510; 0.2672 0.4896 0.7507; 0.2670 0.4898 0.2505; 0.2327 0.2583 0.5000", "O": "0.8697 0.8542 0.8761; 0.8821 0.8507 0.6246; 0.8703 0.8516 0.3764; 0.8840 0.8506 0.1259; 0.9360 0.5851 0.8125; 0.8134 0.5869 0.5625; 0.9371 0.5851 0.3128; 0.8129 0.5864 0.0635; 0.8702 0.3529 0.8747; 0.8825 0.3501 0.6247; 0.8694 0.3530 0.3766; 0.8826 0.3507 0.1255; 0.9361 0.0859 0.8143; 0.8130 0.0867 0.5624; 0.9370 0.0836 0.3140; 0.8131 0.0860 0.0643; 0.6187 0.8962 0.8750; 0.6325 0.8977 0.6252; 0.6192 0.8950 0.3758; 0.6318 0.8985 0.1260; 0.6853 0.6655 0.8119; 0.5634 0.6620 0.5648; 0.6857 0.6657 0.3132; 0.5621 0.6622 0.0654; 0.6185 0.3968 0.8758; 0.6320 0.3988 0.6251; 0.6195 0.3966 0.3769; 0.6318 0.3999 0.1253; 0.6851 0.1659 0.8112; 0.5629 0.1634 0.5647; 0.6864 0.1649 0.3145; 0.5632 0.1631 0.0639; 0.3698 0.8519 0.8756; 0.3822 0.8490 0.6252; 0.3691 0.8525 0.3750; 0.3814 0.8497 0.1257; 0.4367 0.5851 0.8136; 0.3131 0.5871 0.5632; 0.4368 0.5854 0.3140; 0.3131 0.5873 0.0629; 0.3699 0.3525 0.8757; 0.3835 0.3510 0.6253; 0.3696 0.3539 0.3759; 0.3824 0.3508 0.1243; 0.4358 0.0855 0.8119; 0.3127 0.0860 0.5634; 0.4357 0.0838 0.3111; 0.3119 0.0868 0.0643; 0.1196 0.8967 0.8769; 0.1324 0.8987 0.6246; 0.1198 0.8971 0.3758; 0.1326 0.8996 0.1259; 0.1859 0.6648 0.8152; 0.0638 0.6623 0.5631; 0.1862 0.6662 0.3129; 0.0636 0.6636 0.0660; 0.1194 0.3953 0.8753; 0.1310 0.3993 0.6252; 0.1191 0.3970 0.3757; 0.1336 0.3978 0.1246; 0.1857 0.1657 0.8123; 0.0622 0.1617 0.5654; 0.1863 0.1641 0.3127; 0.0631 0.1625 0.0628"}}, "notes_on_the_results": {"doubts": ["The tetragonal phase's atoms moved further after its cell was relaxed, which leaves a stress of 3.3 GPa in r²SCAN.", "In every method the monoclinic cell lies 34 to 36% of the way from the pure phase to the tetragonal phase, so its permittivity can be far from an undistorted one's."]}, "run_times": ["one phase's search with PET-MAD, and its r²SCAN+rVV10 relaxations in our DFT code, 3 runs (96 atoms): 60 to 85 s each on 4 vCPUs (AMD EPYC).", "one phase's r²SCAN+rVV10 relaxations in our DFT code as a clamped film, with starts and steps from PET-MAD, 3 runs (96 atoms): 59 to 247 s each on 8 vCPUs (Intel Xeon).", "r²SCAN+rVV10 relaxations and responses to fields and strains, for 3 phases, in our DFT code (96 atoms): 4,985 s on 16 vCPUs (Intel Xeon).", "the phases relaxed again in r²SCAN, in our DFT code, with steps from PET-MAD (96 atoms): 200 s on 8 vCPUs (Intel Xeon).", "r²SCAN relaxations and responses to fields and strains, for 3 phases, in our DFT code (96 atoms): 2,927 s on 16 vCPUs (Intel Xeon).", "the phases relaxed again in PBEsol, in our DFT code, with steps from PET-MAD (96 atoms): 108 s on 8 vCPUs (Intel Xeon).", "PBEsol relaxations and responses to fields and strains, for 3 phases, in our DFT code (96 atoms): 1,628 s on 16 vCPUs (Intel Xeon).", "the phases relaxed again in LDA, in our DFT code, with steps from PET-MAD (96 atoms): 255 s on 8 vCPUs (Intel Xeon).", "LDA relaxations and responses to fields and strains, for 3 phases, in our DFT code (96 atoms): 2,829 s on 16 vCPUs (Intel Xeon).", "HSE06 single points in our DFT code, with a search for lower electronic states (96 atoms): 1,359 s on 16 vCPUs (AMD EPYC)."]}